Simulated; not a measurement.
{"formula": "C28H38Cl2Cu2N2P2PtS2", "space_group": "P-1", "property": "Bader charges", "method": {"name": "r²SCAN+rVV10, with Bader's analysis of the density", "program": "our DFT code", "known_error": "In our tests on over 100 crystals, our DFT code's and VASP's mean charges of an element differed by 0.01 e in the median, and by about 0.3 e at most, in perchlorates, where our DFT code's match a calculation with all the electrons."}, "notes": ["Sites are numbered by element in the order of the structure's list, and are given only where an element's atoms differ by 0.05 e or more.", "A Bader charge is not an oxidation state: in a salt it's usually smaller, and in an alloy it also counts how the atoms share the space.", "Our own script averages the atoms' charges, and gives any maximum of the density on a bond between two like atoms of a non-metal or metalloid to those atoms.", "The values leave out spin–orbit coupling.", "The remaining notes are on the crystal's structure and ground state.", "r²SCAN binds monovalent Cu in halides too weakly against divalent Cu and the metal, by 0.3 to 0.5 eV for each Cu atom in our tests against measurement. So it makes the real CuCl, CuBr and CuI unstable, and halides with less Cu too stable.", "r²SCAN+rVV10 puts Cu's and Ag's filled d levels too high, so such a compound's gap is typically 0.6 to 1.1 eV too narrow, and can close."], "values": {"mean_charges_e": {"N": -1.33, "H": 0.07, "Pt": 0.21, "Cu": 0.65, "C": -0.15, "P": 2.01, "S": 0.1, "Cl": -0.66}, "charges_of_unlike_sites_e": {"H1": 0.04, "H2": 0.1, "H3": 0.06, "H4": 0.09, "H5": 0.06, "H6": 0.07, "H7": 0.07, "H8": 0.09, "H9": 0.06, "H10": 0.12, "H11": 0.04, "H12": 0.07, "H13": 0.06, "H14": 0.05, "H15": 0.05, "H16": 0.05, "H17": 0.05, "H18": 0.07, "H19": 0.07, "C1": -0.69, "C2": 0.96, "C3": 0.05, "C4": -0.7, "C5": -0.21, "C6": -0.7, "C7": -0.47, "C8": -0.03, "C9": 0.05, "C10": -0.01, "C11": -0.02, "C12": -0.19, "C13": -0.14, "C14": -0.03}, "mean_basin_volumes_Å3": {"N": 22.5, "H": 6.6, "Pt": 24.9, "Cu": 15.2, "C": 11.5, "P": 9.5, "S": 26.0, "Cl": 31.3}}, "structure": {"cell": {"a": 9.071, "b": 9.464, "c": 9.82, "alpha": 102.41, "beta": 95.78, "gamma": 89.68}, "sites": [["N", "2i", 0.0304, 0.7204, 0.5352], ["H", "2i", 0.0287, 0.3588, 0.929], ["H", "2i", 0.0316, 0.6067, 0.8124], ["H", "2i", 0.0841, 0.6521, 0.2339], ["H", "2i", 0.1173, 0.1603, 0.6348], ["H", "2i", 0.1526, -0.0129, 0.6735], ["H", "2i", 0.1677, 0.0701, 0.3632], ["H", "2i", 0.1649, 0.6802, 0.0841], ["H", "2i", 0.1429, 0.486, 0.7016], ["H", "2i", 0.1771, 0.8959, 0.4065], ["H", "2i", 0.2179, 0.6561, 0.8014], ["H", "2i", 0.2296, 0.1438, 0.7916], ["H", "2i", 0.2228, 0.3694, 0.3982], ["H", "2i", 0.2842, 0.9355, 0.2765], ["H", "2i", 0.3403, 0.5923, 0.5383], ["H", "2i", 0.3327, 0.84, 0.6064], ["H", "2i", 0.4116, 0.4417, 0.036], ["H", "2i", 0.475, 0.329, 0.8249], ["H", "2i", 0.4877, 0.7568, 0.6836], ["H", "2i", 0.4935, 0.9442, 0.6824], ["Pt", "1a", 0, 0, 0], ["Cu", "2i", 0.3603, 0.0888, 0.0412], ["C", "2i", 0.0656, 0.6959, 0.1394], ["C", "2i", 0.0692, 0.6671, 0.6277], ["C", "2i", 0.1188, 0.5996, 0.7424], ["C", "2i", 0.1335, 0.1006, 0.7185], ["C", "2i", 0.1556, 0.1489, 0.0833], ["C", "2i", 0.1792, 0.9545, 0.3223], ["C", "2i", 0.2438, 0.2547, 0.1281], ["C", "2i", 0.2874, 0.436, 0.3486], ["C", "2i", 0.307, 0.3899, 0.2062], ["C", "2i", 0.3542, 0.5625, 0.4278], ["C", "2i", 0.3956, 0.4761, 0.1459], ["C", "2i", 0.4416, 0.648, 0.367], ["C", "2i", 0.4532, 0.8381, 0.6241], ["C", "2i", 0.4607, 0.6034, 0.2243], ["P", "2i", 0.0299, 0.888, 0.188], ["S", "2i", 0.4674, 0.1924, 0.54], ["Cl", "2i", 0.3998, 0.8472, 0.9771]], "relaxed_in": "r²SCAN+rVV10", "starting_structure": "a measured one from the Crystallography Open Database"}, "ground_state": {"method": "r²SCAN+rVV10", "program": "our DFT code", "energy_above_hull_meV_per_atom": 208, "magnetic_order": "none"}, "notes_on_the_results": {"notes": ["The remaining notes are on the crystal's structure and ground state.", "Its volume ends 5% smaller than in the measured structure from which it began. The calculation leaves out thermal and zero-point expansion."]}, "run_times": {"this_property": ["Our DFT code, r²SCAN+rVV10 single point with Bader charges (77 atoms, 48 k-points): 64 s on 16 vCPUs (AMD EPYC)."]}}